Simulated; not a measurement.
{"formula": "Mg2Ag8Au", "space_group": "C2/m", "property": "relaxed structure and formation energy", "method": {"name": "r²SCAN", "program": "dft", "known_error": "On alloys and other crystals with few anions or none in our tests, it missed measured formation enthalpies by 0.05 eV per atom and volumes by 1.5% on average. Its competing phases and elements may have used any of our builds. Put on one zero, their energies agreed within 0.13 meV per atom in nine of ten, but about one magnetic run in fifty ended in another state."}, "notes": ["A learned potential took the relaxation's first steps, and DFT finished it. No distortion of lower symmetry was looked for, except any that an order of spins or orbitals brings, so the crystal may be unstable against one.", "The values with spin–orbit coupling rest on a further run, with no atom moved. All the others leave it out.", "The hull is built from a list of measured and predicted phases of these elements, in the same method. Most of those were relaxed by a learned potential and then loosely by DFT, which in a few left the potential's cell as it was.", "In our tests the cohesive energies of 22 transition metals missed by 0.4 eV per atom on average, and a compound carries its elements' errors in proportion.", "The states at the Fermi level are averaged over about 0.1 eV.", "A label such as Ag1 counts that element's sites, in the structure's order.", "The formation energy is relative to hcp Mg, fcc Ag and fcc Au.", "Our list of phases has no other structure of this formula, so none was compared."], "structure": {"cell": {"a": 14.815, "b": 4.123, "c": 6.553, "beta": 106.13}, "sites": [["Mg", "4i", 0.2766, 0, 0.3508], ["Ag", "4i", 0.0926, 0, 0.4524], ["Ag", "4i", 0.1796, 0, 0.9074], ["Ag", "4i", 0.3604, 0, 0.8146], ["Ag", "4i", 0.4571, 0, 0.2738], ["Au", "2a", 0, 0, 0]], "relaxed_in": "r²SCAN", "before_relaxation": {"source": "a calculated one from the Alexandria database", "space_group": "C2/m", "cell": {"a": 14.823, "b": 4.18, "c": 6.701, "beta": 107.38}, "sites": [["Mg", "4i", 0.2763, 0, 0.3498], ["Ag", "4i", 0.0937, 0, 0.4529], ["Ag", "4i", 0.1797, 0, 0.9068], ["Ag", "4i", 0.3598, 0, 0.8137], ["Ag", "4i", 0.4572, 0, 0.2737], ["Au", "2a", 0, 0, 0]]}}, "values": {"formation_energy_eV_per_atom": -0.099, "energy_above_hull_meV_per_atom": 59, "cohesive_energy_eV_per_atom": 2.81, "band_gap_eV": 0.0, "states_at_fermi_level_per_eV_per_atom": 0.26, "unenhanced_sommerfeld_coefficient_mJ_per_K2_per_mol_of_atoms": 0.61, "density_g_per_cm3": 9.57, "volume_Å3_per_atom": 17.48, "magnetic_order": "none", "formation_energy_with_spin_orbit_eV_per_atom": -0.099, "band_gap_with_spin_orbit_eV": 0.0, "states_at_fermi_level_with_spin_orbit_per_eV_per_atom": 0.26, "dimensions_of_bonding": 3, "is_polar": false, "nearest_neighbours_Å": {"Mg–Ag": 2.85, "Ag–Au": 2.89}, "neighbours": {"Mg": "10 Ag at 2.85 to 2.98 Å and 2 Mg at 3.09 Å [cuboctahedron]", "Ag1": "3 Mg (2 at 2.88 and 1 at 2.98 Å), 8 Ag at 2.89 to 2.98 Å and 1 Au at 2.90 Å [cuboctahedron]", "Ag2": "3 Mg (2 at 2.85 and 1 at 2.86 Å), 1 Au at 2.89 Å and 8 Ag at 2.90 to 2.94 Å [cuboctahedron]", "Ag3": "3 Mg (2 at 2.88 and 1 at 2.95 Å), 7 Ag (3 at 2.91, 3 at 2.92 and 1 at 2.95 Å) and 2 Au at 2.93 Å [cuboctahedron]", "Ag4": "1 Mg at 2.86 Å, 9 Ag at 2.88 to 2.96 Å and 2 Au at 2.92 Å [cuboctahedron]", "Au": "12 Ag at 2.89 to 2.93 Å [cuboctahedron]"}, "lowest_mixture_of_other_formulas": [{"formula": "Mg3Ag13", "space_group": "P4mm", "share_of_atoms": 0.485, "formation_energy_eV_per_atom": -0.098, "structure_is_by_analogy": true}, {"formula": "Ag", "share_of_atoms": 0.333}, {"formula": "MgAu", "space_group": "Pm-3m", "share_of_atoms": 0.182, "formation_energy_eV_per_atom": -0.61, "structure_is_from": "the Materials Project"}], "energy_above_that_mixture_meV_per_atom": 59}, "notes_on_the_results": {"notes": ["No lower state came from starting with parallel spins."]}, "run_times": {"relaxation_and_ground_state": ["The learned potential PET-MAD, first guess at the structure, which DFT may not use (11 atoms): 13 s on 4 vCPUs (AMD EPYC).", "r²SCAN single point, 2 runs (11 atoms): 25 s (60 k-points, spin-polarised) and 37 s (200 k-points, light settings) on 4 vCPUs (Intel Xeon).", "r²SCAN single point, 3 runs (11 atoms): from 9 s (200 k-points, spin-polarised, light settings) to 18 s (450 k-points) on 16 vCPUs (Intel Xeon), summing to 39 s.", "r²SCAN relaxation, 2 runs (11 atoms): 22 s (200 k-points, 5 steps) and 34 s (450 k-points, 4 steps) on 16 vCPUs (Intel Xeon).", "r²SCAN single point with band energies (11 atoms, 240 k-points, bands at 366 k-points): 34 s on 16 vCPUs (AMD EPYC).", "r²SCAN single point with density of states (11 atoms, 135 k-points, 1,080-point k-mesh for the density of states): 12 s on 16 vCPUs (Intel Xeon).", "r²SCAN+SOC single point with density of states (11 atoms, 135 k-points, 1,080-point k-mesh for the density of states): 68 s on 16 vCPUs (Intel Xeon).", "Together these used 61 vCPU-minutes."]}}